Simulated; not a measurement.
{"material": "amorphous P₀.₅Ti₀.₅O₁.₉₃N₀.₂₁ on GaN", "family": "amorphous insulators on GaN and silicon carbide", "design": {"channel": "GaN", "host": "Ti", "guest": "P", "share": 0.5, "nitrogen": 0.1}, "what": "band alignment of amorphous P₀.₅Ti₀.₅O₁.₉₃N₀.₂₁ on GaN(0001)", "method": "The line-up is the mean of 10 stacks in r²SCAN, and the insulator's edges are the median of 6 vibrating cells in dielectric-dependent PBE0. All were quenched with the learned potential PET-MAD. The channel's edges are HSE06's, with spin–orbit coupling. The code is our DFT code, but for the channel's lattice and spin–orbit shift and the permittivity, which are VASP's. The interfaces are abrupt, with no interlayer. A stack has a gap if r²SCAN gives it over 0.3 eV at its one k-point. The others are averaged in, and the barriers are unsound if they are the majority. The optical permittivity is from r²SCAN in VASP.", "check_against_measurements": {"summary": "Barriers for holes were compared with 18 photoemission values from three groups, mostly of simple oxides on GaN. A change of insulator within one group's values was 0.63 eV off, against 1.03 eV for predicting no change, but among the metal oxides alone it was hardly better than predicting no change. Barriers for electrons failed the same check (1.6 eV off, no better than no change), and oxynitrides, the interface's own dipole and the other properties are unchecked.", "properties": {"barrier for holes": {"bar": "missed, with an error in a change of 0.63 eV, where 0.5 was allowed and predicting no change gives 1.03", "least_change_taken_as_resolved": "0.65 eV"}}, "failed": {"barrier for electrons": "an error in a change of 1.63 eV, against a bar of 0.50 and 1.60 for predicting no change"}}, "known_limit": "Against 12 measured cases on GaN and SiC, ten of this method's conduction edges were within about 0.8 eV, as often high as low. MgO's was about 3 eV too low, and that of an oxide of Al and Ti 1.5 eV too high. So a change in the barrier for electrons between insulators was no better than predicting none.", "caveats": ["By our own rule, a cell is partly crystallised if its cations' strongest Bragg peak is over half a perfect crystal's. Glassy ones have 0.15 to 0.4 of it, and some lie between.", "The hybrid's gaps of these glasses can miss those of real films by about 2 eV either way. Silica's is 9.9 eV against a measured 8.9 (Afanas'ev and Stesmans, 2000), and MgO's barriers on GaN are 2.3 eV for holes and 0.1 for electrons, against a measured 1.2 and 2.8 (Supardan and colleagues, 2019)."], "against_photoemission": "This very pair wasn't compared. In the check's TiO₂ on GaN, the insulator's conduction edge over the channel's valence edge is 0.53 eV above one group's measured value, and the barrier for holes is 0.34 eV above one group's measured value. Nitrogen moves the valence edge, and this design may miss by another amount.", "percent_of_stacks_with_a_gap": 90.0, "channel_gap_ev": 3.154, "values": {"electron_barrier_ev": 1.716, "hole_barrier_ev": 0.672, "insulator_gap_ev": 5.542, "density_g_cm3": 2.525, "optical_permittivity": 3.133}, "standard_errors_of_sampling": {"electron_barrier_ev": 0.198, "hole_barrier_ev": 0.198, "insulator_gap_ev": 0.143, "density_g_cm3": 0.079, "optical_permittivity": 0.11}, "partly_crystallised_but_counted_with_the_rest": {"stacks": "0 of 10", "cells_of_the_glass": "0 of 6"}, "definitions": "The barrier for holes is the channel's valence edge less the insulator's, and that for electrons is the insulator's conduction edge less the channel's. By our own rule, the glass's valence edge passes over one filled level for every 20 anions, which in oxides usually puts it 0.2 to 0.7 eV under the highest, and with nitrogen can put it further. Its conduction edge passes over up to as many empty levels that are spread over fewer than ten atoms.", "run_times": ["r²SCAN and HSE06 on the channel's crystal in our DFT code (4 atoms): 11 s on 16 vCPUs (Intel Xeon).", "melt, quench and vibrations of the glass with PET-MAD, 6 runs (107 atoms): 1,979 to 2,459 s each on 4 vCPUs (AMD EPYC).", "r²SCAN relaxation of the glass in our DFT code, 6 runs (107 atoms): 301 to 857 s each on 16 vCPUs (Intel Xeon).", "levels of the glass in our DFT code, once with HSE06 and twice with dielectric-dependent PBE0, 6 runs (107 atoms): 351 to 871 s each on 16 vCPUs (Intel Xeon).", "melt and quench of the insulator on the channel with PET-MAD, 10 runs (290 atoms): 789 to 1,749 s each on 16 vCPUs (AMD EPYC, Intel Xeon).", "r²SCAN relaxation of the stack in our DFT code, 10 runs (380 atoms): 482 to 1,601 s each on 16 vCPUs (Intel Xeon)."]}